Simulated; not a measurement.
{"formula": "CaMg2WN4", "space_group": "Pmn2_1", "property": "phonon spectrum", "method": {"name": "harmonic phonons by finite displacements in r²SCAN", "program": "The DFT code for the forces and phonopy 4.13 for the interpolation, with our own scripts for the force constants and sums", "known_error": "In our tests of r²SCAN on insulators without moments, the highest optical frequency at Γ, without any longitudinal shift, was typically 1.3% from the measured one (91 crystals) and the entropy at 298 K 1.2% (62), with nine in ten within about 6 and 4%, but one soft polar mode was 30% too low."}, "notes": ["The force constants are from frozen waves at 8 distinct wavevectors, on a superlattice that is at least 10 Å across.", "The LO–TO splitting is from Born charges and ε∞ found by perturbation theory with r²SCAN.", "The optical frequencies at Γ are without the shift of the longitudinal modes.", "The sums over the modes are given whether or not the crystal survives to each temperature, and leave out anharmonicity and thermal expansion.", "An instability between the calculated wavevectors could be missed, as could a weak one to a uniform strain.", "The Debye temperature is that of a Debye spectrum with the same mean frequency, and can lie far from the usual one, which rests on the sound waves.", "The dispersion's lines are in the reciprocal axes of the conventional cell, and run from Γ up to the wave that doubles the primitive cell. A point with * is interpolated, which is least sure for the lowest branches, and can make a real mode imaginary. At ζ = 0 the longitudinal modes have their shift for that direction.", "Wavevectors q are in the reciprocal axes of the conventional cell.", "The values leave out spin–orbit coupling.", "The remaining notes are on the crystal's structure and ground state.", "The gap in r²SCAN is typically 20 to 30% too narrow, by our tests."], "values": {"has_imaginary_modes": false, "highest_frequency_cm-1": 930, "optical_frequencies_at_gamma_cm-1": [113, 136, 137, 168, 181, 183, 209, 211, 223, 228, 255, 261, 270, 278, 288, 309, 317, 323, 334, 338, 356, 376, 377, 401, 417, 430, 441, 442, 444, 468, 493, 499, 512, 513, 514, 537, 540, 704, 740, 743, 746, 782, 802, 916, 924], "highest_longitudinal_frequency_at_gamma_cm-1": 930, "frequencies_at_zone_boundary_cm-1": {"q = (1/2, 1/2, 0)": [77, 77, 105, 105, 143, 143, 156, 156, 190, 190, 216, 216, 241, 241, 272, 272, 293, 293, 310, 310, 316, 316, 335, 335, 370, 370, 412, 412, 438, 438, 449, 449, 475, 475, 503, 503, 539, 539, 549, 549, 726, 726, 758, 758, 832, 832, 922, 922], "q = (0, 1/2, 0)": [82, 83, 87, 95, 100, 131, 136, 162, 193, 200, 209, 220, 234, 235, 254, 257, 272, 303, 307, 310, 329, 333, 356, 359, 371, 372, 394, 412, 431, 439, 444, 451, 481, 488, 499, 510, 523, 538, 539, 572, 722, 745, 751, 772, 799, 830, 921, 926], "q = (1/2, 0, 0)": [84, 84, 86, 86, 126, 126, 181, 181, 200, 200, 226, 226, 247, 247, 272, 272, 287, 287, 318, 318, 321, 321, 336, 336, 372, 372, 414, 414, 439, 439, 442, 442, 483, 483, 505, 505, 516, 516, 549, 549, 719, 719, 753, 753, 851, 851, 922, 922], "q = (0, 0, 1/2)": [88, 88, 100, 100, 119, 119, 145, 145, 151, 151, 208, 208, 223, 223, 243, 243, 262, 262, 327, 327, 339, 339, 348, 348, 388, 388, 412, 412, 441, 441, 457, 457, 497, 497, 502, 502, 520, 520, 554, 554, 721, 721, 774, 774, 812, 812, 926, 926], "q = (1/2, 0, 1/2)": [96, 96, 105, 105, 134, 134, 142, 142, 178, 178, 186, 186, 211, 211, 271, 271, 290, 290, 304, 304, 334, 334, 350, 350, 360, 360, 426, 426, 439, 439, 464, 464, 478, 478, 504, 504, 513, 513, 569, 569, 718, 718, 771, 771, 821, 821, 926, 926], "q = (1/2, 1/2, 1/2)": [109, 109, 116, 116, 140, 140, 148, 148, 162, 162, 199, 199, 206, 206, 228, 228, 286, 286, 302, 302, 314, 314, 365, 365, 371, 371, 418, 418, 435, 435, 470, 470, 487, 487, 501, 501, 521, 521, 553, 553, 743, 743, 785, 785, 805, 805, 928, 928], "q = (0, 1/2, 1/2)": [114, 114, 118, 118, 119, 119, 146, 146, 167, 167, 181, 181, 199, 199, 233, 233, 242, 242, 329, 329, 350, 350, 355, 355, 367, 367, 413, 413, 436, 436, 450, 450, 503, 503, 505, 505, 533, 533, 555, 555, 739, 739, 776, 776, 807, 807, 927, 927]}, "dispersion_cm-1": {"(ζ, 0, 0)": {"ζ = 0": [0, 0, 0, 113, 136, 137, 168, 181, 183, 209, 215, 223, 228, 255, 264, 270, 278, 297, 309, 317, 334, 334, 338, 356, 376, 377, 401, 417, 430, 441, 442, 451, 468, 499, 503, 512, 513, 514, 537, 554, 704, 740, 743, 782, 802, 879, 916, 924], "ζ = 1/4*": [42, 44, 72, 119, 121, 133, 170, 182, 204, 204, 215, 221, 229, 261, 271, 274, 275, 292, 314, 317, 323, 333, 337, 347, 373, 374, 407, 416, 434, 441, 442, 447, 474, 493, 503, 509, 514, 516, 541, 553, 708, 735, 743, 767, 824, 871, 919, 924], "ζ = 1/2": [84, 84, 86, 86, 126, 126, 181, 181, 200, 200, 226, 226, 247, 247, 272, 272, 287, 287, 318, 318, 321, 321, 336, 336, 372, 372, 414, 414, 439, 439, 442, 442, 483, 483, 505, 505, 516, 516, 549, 549, 719, 719, 753, 753, 851, 851, 922, 922]}, "(0, ζ, 0)": {"ζ = 0": [0, 0, 0, 113, 136, 137, 168, 182, 183, 209, 211, 223, 240, 255, 261, 275, 278, 288, 309, 317, 323, 334, 344, 356, 376, 377, 401, 417, 430, 441, 444, 448, 468, 493, 501, 512, 514, 537, 540, 569, 704, 740, 746, 776, 802, 840, 916, 930], "ζ = 1/4*": [46, 50, 77, 108, 126, 131, 157, 168, 185, 198, 208, 221, 227, 255, 258, 258, 286, 295, 308, 323, 326, 337, 345, 356, 365, 381, 398, 414, 430, 439, 444, 451, 473, 495, 496, 512, 518, 537, 540, 570, 714, 743, 749, 774, 800, 835, 919, 928], "ζ = 1/2": [82, 83, 87, 95, 100, 131, 136, 162, 193, 200, 209, 220, 234, 235, 254, 257, 272, 303, 307, 310, 329, 333, 356, 359, 371, 372, 394, 412, 431, 439, 444, 451, 481, 488, 499, 510, 523, 538, 539, 572, 722, 745, 751, 772, 799, 830, 921, 926]}, "(0, 0, ζ)": {"ζ = 0": [0, 0, 0, 113, 136, 137, 168, 181, 183, 211, 223, 228, 230, 255, 261, 270, 281, 288, 309, 321, 323, 338, 338, 356, 377, 392, 401, 417, 430, 442, 444, 448, 488, 493, 499, 512, 513, 530, 537, 540, 704, 743, 746, 782, 802, 854, 916, 924], "ζ = 1/4*": [49, 58, 87, 113, 120, 125, 153, 161, 168, 201, 204, 207, 222, 247, 247, 257, 275, 284, 316, 328, 330, 334, 346, 350, 385, 391, 404, 418, 434, 444, 451, 452, 493, 496, 499, 504, 514, 527, 547, 548, 709, 737, 754, 789, 794, 840, 921, 926], "ζ = 1/2": [88, 88, 100, 100, 119, 119, 145, 145, 151, 151, 208, 208, 223, 223, 243, 243, 262, 262, 327, 327, 339, 339, 348, 348, 388, 388, 412, 412, 441, 441, 457, 457, 497, 497, 502, 502, 520, 520, 554, 554, 721, 721, 774, 774, 812, 812, 926, 926]}}, "density_of_states": {"bin_width_cm-1": 50, "percent_of_modes": [0, 5, 9, 8, 8, 7, 10, 6, 10, 7, 9, 3, 0, 0, 4, 4, 4, 0, 4]}, "mean_frequency_cm-1": 400, "mean_frequency_by_element_cm-1": {"Ca": 225, "Mg": 314, "W": 200, "N": 536}, "debye_temperature_of_the_mean_frequency_K": 767, "widest_gap_cm-1": 132, "branch_groups": [{"branches": 40, "range_cm-1": [0, 572], "kinetic_energy_percent": {"N": 41, "Mg": 30, "Ca": 15, "W": 14}}, {"branches": 6, "range_cm-1": [704, 879], "kinetic_energy_percent": {"N": 92}}, {"branches": 2, "range_cm-1": [916, 930], "kinetic_energy_percent": {"N": 98}}], "zero_point_energy_meV_per_atom": 74.3, "vibrational_free_energy_meV_per_atom": {"50 K": 74, "100 K": 73, "200 K": 65, "298 K": 51, "600 K": -28, "1000 K": -187}, "vibrational_entropy_J_per_K_mol_atoms": {"50 K": 1.0, "100 K": 3.9, "200 K": 11.0, "298 K": 17.4, "600 K": 31.9, "1000 K": 43.9}, "isochoric_heat_capacity_J_per_K_mol_atoms": {"50 K": 2.3, "100 K": 6.7, "200 K": 14.0, "298 K": 18.1, "600 K": 22.7, "1000 K": 24.1}, "isochoric_specific_heat_at_298_K_J_per_g_K": 0.441, "mean_on_site_force_constant_N_per_m": {"Ca": 142, "Mg": 158, "W": 815, "N": 276}, "rms_displacement_along_one_axis_at_298_K_Å": {"Ca": 0.086, "Mg": 0.079, "W": 0.06, "N": 0.081}, "rms_displacement_along_one_axis_at_0_K_Å": {"Ca": 0.048, "Mg": 0.051, "W": 0.027, "N": 0.055}, "rms_displacement_by_axis_at_298_K_Å": {"Ca": {"a": 0.076, "b": 0.089, "c": 0.092}, "Mg": {"a": 0.077, "b": 0.077, "c": 0.084}, "W": {"a": 0.056, "b": 0.06, "c": 0.063}, "N": {"a": 0.077, "b": 0.081, "c": 0.086}}}, "structure": {"cell": {"a": 7.197, "b": 5.845, "c": 5.335}, "sites": [["Ca", "2a", 0, 0.1694, 0], ["Mg", "4b", 0.2469, 0.3308, 0.4832], ["W", "2a", 0, 0.8134, 0.474], ["N", "2a", 0, 0.1323, 0.5401], ["N", "2a", 0, 0.7845, 0.1272], ["N", "4b", 0.2122, 0.6686, 0.5949]], "relaxed_in": "r²SCAN", "starting_structure": "a calculated one from the Alexandria database"}, "ground_state": {"method": "r²SCAN", "program": "dft", "energy_above_hull_meV_per_atom": 1, "magnetic_order": "none"}, "notes_on_the_results": {"notes": ["The zone's boundary is listed only where a wave doubles the cell. The softest mode there has 57% of its kinetic energy on W, 19% on Ca and 17% on N."]}, "run_times": {"this_property": ["r²SCAN single point, 29 runs (16 atoms, 64 k-points): 18 to 23 s each on 4 vCPUs (AMD EPYC), summing to 9.8 min.", "r²SCAN single point, 90 runs (32 atoms, 32 k-points): 9 to 19 s each on 16 vCPUs (AMD EPYC), summing to 22 min.", "r²SCAN DFPT permittivity and Born charges with their ground state (16 atoms, 48 k-points, further k-points of its own for the field's response): 12 s on 16 vCPUs (AMD EPYC).", "phonopy, phonon spectrum and thermal properties from given force constants (16 atoms): 3 s on 4 vCPUs (AMD EPYC).", "phonopy, phonon density of states from given force constants (16 atoms): 3 s on 4 vCPUs (AMD EPYC).", "phonopy, phonon dispersion from given force constants (16 atoms): 2 s on 4 vCPUs (AMD EPYC).", "Together these used 6.5 vCPU-hours."]}}